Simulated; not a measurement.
{"material": "amorphous Ta₅₂Mo₃₈Ni₁₀", "nominal_atomic_percent": {"Mo": 38.0, "Ni": 10.0, "Ta": 52.0}, "how_its_cells_were_made": "The learned potential PET-MAD-S 1.6 cooled 6 melts of about 100 atoms (starting temperature 2500 to 2700 K) at 20 to 59 K/ps, with its pressure corrected to DFT's, to 45% of their starting temperature, and then to 300 K in a few ps. VASP, in r²SCAN at one k-point, without spin, then relaxed each glass's atoms and volume at 0 K. So fast a quench leaves more disorder than a real glass has, and the composition may really crystallise or unmix.", "cells": 6, "density": {"method": "The volume that VASP's r²SCAN gave after the learned potential's quench.", "known_error": "Against 31 measured amorphous metals it was 3% high on average, and its root-mean-square error in a change was 9%.", "g_per_cm3": 13.5}, "resistivity": {"method": "Calculated by the Kubo–Greenwood formula, in r²SCAN without spin, by our plane-wave PAW DFT code, at 500 eV on a shifted 3×3×3 mesh. The formula's delta function is broadened to a half-width of 0.1 eV at 1/e of its height. The cells' conductivities are averaged over the axes and then over the cells. The structure is VASP's relaxed one, with no thermal motion, so the temperature enters only by the Fermi function. Spin–orbit coupling, localisation beyond the cell, and a real sample's impurities, voids and surfaces are left out.", "known_error": "It narrowly missed our bar on 93 measured amorphous metals with under 40% of Mn, Fe and Co. It was about 10% low on average, and the root-mean-square error of the logarithm was 26% (32% among films), against 53% for one constant. By a split made afterwards, the 71 that are based on transition metals give 21% against 28%, with 83% of clearly different pairs in the right order, where our bar is 85%. All ten that measure over 300 µΩ cm came out at 0.4 to 0.7 of that. Only one of the 93 held nitrogen, and none was a boride or phosphide of an early transition metal.", "numerical_tests": "In tests on other cells, a 4×4×4 mesh moved seven resistivities by −2 to +7%. In PBEsol, 200 atoms moved three glasses' by about 1%, and raised a better conductor's by 19%. Our own sum on VASP's matrix elements agreed within 3% in three cells, in r²SCAN and PBEsol.", "cautions": ["Some of these results are doubtful; see the notes after them."], "at_300_k_microohm_cm": 128.0, "its_standard_error_over_the_cells": 2.0, "by_cell_microohm_cm": {"1": 127.0, "2": 130.0, "3": 130.0, "4": 134.0, "5": 128.0, "6": 120.0}, "at_other_broadenings_microohm_cm": {"0.05 eV": 126.0, "0.2 eV": 128.0, "0.4 eV": 125.0}, "notes_on_the_results": {"cautions": ["In cells 1 and 4, Bragg reflections are stronger than in most of our glasses, and such partial order can lower the resistivity.", "In cell 3, the program found no broadening at which the conductivity is level at 300 K.", "Among the checked alloys that were calculated at 100 to 200 µΩ cm, one constant did as well as this method (22%), so a small difference from another such alloy may not be real."]}}, "thermal_conductivity": {"method": "The electrons' part is from the same Kubo–Greenwood sums, in r²SCAN without spin, by our plane-wave PAW DFT code. The vibrations' part is by the harmonic theory of Allen and Feldman, in r²SCAN without spin, by our plane-wave PAW DFT code. That relaxed the atoms of cells 1 and 2 again, and found the force constants by perturbation theory, at 500 eV and Γ with the levels smeared by 0.2 eV. They were interpolated to 4×4×4 wavevectors, and the theory's delta function was given a standard deviation of 0.47 to 0.48 meV. The structure is frozen at every temperature. Anharmonicity and the long free paths of sound waves are left out.", "known_error": "It failed our check on 17 totals from laboratories, with a root-mean-square error of the logarithm of 44%, against 42% for a guess from one resistivity for all. Without one paper's three Fe–Sn films, whose values are indirect, those are 27 and 39%. By a split made afterwards, the seven non-magnetic ones, all bulk glasses of Zr or Pd, give 9 and 15%, but are too few to judge by. The electrons' part has the resistivity's error. In five non-magnetic glasses the vibrations' part was 0.4 to 0.8 of what the measured total leaves after the Wiedemann–Franz law. Only room temperature was compared.", "total_at_300_k_w_per_m_k": 6.26, "electrons_part_at_300_k_w_per_m_k": 5.7, "their_lorenz_number_v2_per_k2": 2.43e-08, "vibrations_part_at_300_k_w_per_m_k": 0.56, "total_by_temperature_w_per_m_k": {"100 K": 2.38, "150 K": 3.39, "200 K": 4.36, "250 K": 5.31, "300 K": 6.26, "400 K": 8.16, "500 K": 10.1, "600 K": 12.0}}, "thermopower": {"method": "The same Kubo–Greenwood sums, in r²SCAN without spin, by our plane-wave PAW DFT code.", "known_error": "It isn't converged in the mesh or the broadening, and halving or doubling that flipped its sign in about a third of 270 alloys. In three papers' nine glasses, eight of them based on Ca or Ga, its sign was right, and its root-mean-square error was 4 µV/K, against 6 for guessing zero. It didn't follow their changes with composition.", "at_300_k_microvolt_per_k": 2.6, "its_standard_error_over_the_cells": 0.8, "at_other_broadenings_microvolt_per_k": {"0.05 eV": 5.2, "0.2 eV": 1.7}}, "density_of_states": {"method": "Our sums over the same levels, in r²SCAN without spin, by our plane-wave PAW DFT code, each broadened by exp(−x²/s²) with s = 0.15 eV, and counting both spins.", "known_error": "It wasn't checked against measurements. A measured Sommerfeld coefficient is larger than the bare one, by the electrons' coupling to vibrations and spins.", "at_the_fermi_level_per_ev_and_atom": 0.84, "bare_sommerfeld_coefficient_mj_per_k2_and_mole_of_atoms": 2.0, "by_depth_below_the_fermi_level_per_ev_and_atom": {"0.5 eV": 0.98, "1 eV": 1.12, "1.5 eV": 1.27, "2 eV": 1.41, "2.5 eV": 1.45, "3 eV": 1.26, "3.5 eV": 0.91, "4 eV": 0.95, "4.5 eV": 0.92, "5 eV": 0.43, "5.5 eV": 0.2, "6 eV": 0.16, "6.5 eV": 0.09, "7 eV": 0.09, "7.5 eV": 0.05, "8 eV": 0.02}}, "thermodynamics": {"method": "Our harmonic sums over the modes of cells 1 and 2, in r²SCAN without spin, by our plane-wave PAW DFT code, at constant volume and with no part for electrons or spins.", "known_error": "They weren't checked against measurements. They leave out anharmonicity, expansion, the glass transition and the configurational entropy.", "heat_capacity_j_per_g_k": {"100 K": 0.127, "150 K": 0.153, "200 K": 0.165, "250 K": 0.171, "300 K": 0.175, "400 K": 0.178, "500 K": 0.18, "600 K": 0.181}, "vibrational_entropy_at_300_k_j_per_k_and_mole_of_atoms": 37.0, "zero_point_energy_mev_per_atom": 27.1}, "notes_on_the_results": {"remarks": ["2 of the 6 melts showed Bragg peaks at first, and ended amorphous only when cooled again, faster."]}, "run_times": ["r²SCAN ground state and Kubo–Greenwood sums in our DFT code, 6 runs (100 atoms): 357 to 410 s each on 16 vCPUs (AMD EPYC).", "r²SCAN relaxation, perturbation theory and Allen–Feldman sums in our DFT code, 2 runs (100 atoms): 868 to 869 s each on 16 vCPUs (AMD EPYC)."]}